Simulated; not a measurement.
{"formula": "Cu3VTe3S", "space_group": "R3m", "property": "band gap", "method": {"name": "HSE06, without phonons or spin–orbit coupling, but for the values that name the coupling", "program": "dft", "known_error": "In our tests on nine compounds of Cu with an early transition metal, HSE06 was usually too wide, by 0.3 eV on average, and in two such oxides of Ag it was within 0.25."}, "notes": ["The change that spin–orbit coupling makes to the gap is from HSE06 made self-consistent with it.", "Coordinates of k are in the reciprocal axes of the conventional cell."], "structure": {"cell": {"a": 8.055, "c": 10.308}, "sites": [["Cu", "9b", 0.1599, 0.8401, 0], ["V", "3a", 0, 0, 0.1677], ["Te", "9b", 0.1727, 0.8273, 0.2496], ["S", "3a", 0, 0, 0.9538]], "relaxed_in": "r²SCAN", "starting_structure": "a calculated one, made by putting other elements into a structure from the Materials Project or the Crystallography Open Database and relaxing it with the learned potential PET-OMat"}, "values": {"band_gap_eV": 1.05, "gap_type": "indirect", "valence_top_at": "zone-boundary point k = (0, 0, 1.5)", "conduction_bottom_at": "zone-boundary point k = (0, 0.5, 1)", "least_direct_gap_eV": 1.5, "least_direct_gap_at": "zone-boundary point k = (0, 0.5, 1)", "band_gap_with_spin_orbit_eV": 0.99, "least_direct_gap_with_spin_orbit_eV": 1.5}, "ground_state": {"method": "r²SCAN", "program": "dft", "energy_above_hull_meV_per_atom": 3, "band_gap_eV": 0.6, "band_gap_with_spin_orbit_eV": 0.56, "magnetic_order": "none"}, "run_times": {"this_property": ["HSE06 single point with band energies, 2 runs (8 atoms): 19 s (3×3×3 k-mesh, bands at 3 k-points) and 52 s (108 k-points, bands at 5 k-points) on 16 vCPUs (AMD EPYC).", "HSE06 single point (8 atoms, 108 k-points): 41 s on 16 vCPUs (AMD EPYC).", "HSE06+SOC single point with band energies (8 atoms, 3×3×3 k-mesh, bands at 3 k-points): 2.4 min on 16 vCPUs (AMD EPYC).", "Together these used 68 vCPU-minutes."]}}